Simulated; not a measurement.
{"pair": "Se–Mo", "atomic_numbers": [34, 42], "series": ["Short-range repulsion between Se and another atom", "Short-range repulsion between Mo and another atom"], "about": "The energy of two neutral atoms as they're pushed together, over that of the separate atoms in the same method. It sets how an ion scatters and slows in plasma etching, sputtering and implantation. Each value is that of the lowest electronic state found with the nuclei at rest. A real collision can be too fast to stay in that state, and can eject electrons, and in a solid the neighbours change the last few eV.", "method": "All-electron calculations in PySCF, spin-unrestricted, with scalar relativity (spin-free X2C), Gaussian nuclei, density fitting and no spin–orbit coupling. The basis is Dyall's uncontracted all-electron triple-zeta one, to which we added even-tempered diffuse functions, and d and f functions in its gaps. It has no counterpoise correction. Of the functionals, r²SCAN is the main one, and only ωB97M-V has a term for dispersion.", "search": "At each distance r²SCAN searched the spins and the numbers of filled σ, π, δ and φ orbitals, in the like double-zeta basis, with real orbitals and the symmetry C2v. It moved one electron at a time, tried the neighbouring distances' configurations and orbitals, and tried opposite spins on the two atoms. The other methods ranked up to twelve of its configurations within 2 eV of its lowest, in that basis. Its own lowest few and each of theirs were then run in the triple-zeta basis, where each method gives its lowest. They all start from r²SCAN's orbitals, so they can miss a state that it puts higher or lacks, as where Hartree–Fock would part the two spins further, or slide into another of the same symmetry. No solution's stability was tested, so one may be a saddle point, and too high. For each free atom, up to eight within 2 eV were run in every method. A d-block atom was also run from every high-spin filling of its s and d orbitals, and of their hybrids. Under about 100 eV, Hartree–Fock then made a like search of its own for the pair, and gives the lower of its two results. MP2 and CCSD(T) weren't run on that search's states.", "correlated_methods": "CCSD(T) is unrestricted MP2 in the triple-zeta basis, plus the difference between CCSD(T) and MP2 in the double-zeta one, without its highest empty orbitals. For the pair it's the lowest over the configurations that are lowest in r²SCAN, ωB97M-V or MP2. A run with an amplitude over 0.6 has broken down, and isn't counted, for the pair or for an atom. CCSD(T) also needs the same Hartree–Fock determinant in both bases. So under 100 eV it isn't given where a jump in the difference between their MP2 correlation energies suggests otherwise, as at about 0.2% of points. MP2 and CCSD(T) correlate the outer 30 of the 76 electrons, and are given only at distances where a gap still lies between those and the rest. In MP2 tests of four heavy pairs that freeze shallow shells, that raised the repulsion by up to 4% at 20 to 110 eV, and by up to 16% at a few eV.", "formulas": "ZBL, Kr–C and Molière aren't calculations of this pair. They're the general screened Coulomb formulas that simulators of sputtering and implantation use, with the last two on Firsov's screening length, as in SDTrimSP's manual (Mutzke et al., report IPP 2019-02).", "numerical_checks": "A sample of 89 pairs was searched again, about twice as widely. Atoms with open d shells are the hardest to search, and there is one such atom in 39 of those pairs, and two in 14. Of the sample's 1845 distances, the second search was over 0.05 eV lower at 5 (at worst by 0.08 eV, for Mg–La at 2.2 Å, or 4% of its energy of 2.11 eV), and the first at 4 (at worst by 0.12 eV, for Br–Zr at 2 Å, or 7.1% of its energy of -1.67 eV). At 24 test geometries of 12 pairs, a much finer grid, exact integrals on the same density, and dropping fewer nearly dependent functions each moved r²SCAN's repulsion by at most 0.004 eV, and at most 0.7%.", "lab_check": "This sort of pair hasn't been checked against measurements, which we have only for pairs of noble gases. Pairs of noble gases missed our check against 26 curves of 14 pairs, which were fitted to the scattering of fast beams between 1954 and 1974, and mostly come from one review (Leonas, Sov. Phys. Usp. 15, 266 (1973)). At the middles of those curves, from 0.4 to 78 eV, r²SCAN's closest approach is off by a mean 5.4% (the mark was 5%, the signed mean is +3.7% and the worst 13%), CCSD(T)'s by 5.4% and the ZBL formula's by 9.7%. In its changes between pairs, of a mean 0.61 Å, r²SCAN is off by 21% (the mark was a third), with the right sign in 219 of the 222 over 0.1 Å.", "doubts": ["Some of these results are doubtful; see the notes after them."], "free_atoms_in_r²SCAN": {"Se": {"spin": 2, "highest_filled_level_eV": -5.98}, "Mo": {"spin": 6, "highest_filled_level_eV": -4.82}}, "energies_eV": [{"distance_Å": 0.3, "r²SCAN": 8980.5, "LDA": 8958.0, "PBE0": 8975.9, "ωB97M-V": 8980.5, "Hartree–Fock": 8994.3, "ZBL": 9069.5, "Kr–C": 8791.8, "Molière": 9240.5}, {"distance_Å": 0.35, "r²SCAN": 6002.9, "LDA": 5983.6, "PBE0": 5998.5, "ωB97M-V": 6002.5, "Hartree–Fock": 6013.9, "ZBL": 6098.4, "Kr–C": 5919.6, "Molière": 6495.9}, {"distance_Å": 0.4, "r²SCAN": 4173.7, "LDA": 4157.8, "PBE0": 4170.3, "ωB97M-V": 4173.5, "Hartree–Fock": 4182.9, "ZBL": 4242.8, "Kr–C": 4113.6, "Molière": 4711.7}, {"distance_Å": 0.45, "r²SCAN": 3028.8, "LDA": 3015.8, "PBE0": 3026.6, "ωB97M-V": 3029.3, "Hartree–Fock": 3038.4, "MP2": 3032.3, "CCSD(T)": 3033.6, "ZBL": 3033.6, "Kr–C": 2932.2, "Molière": 3494.9}, {"distance_Å": 0.5, "r²SCAN": 2198.4, "LDA": 2187.8, "PBE0": 2196.8, "ωB97M-V": 2198.8, "Hartree–Fock": 2206.9, "MP2": 2199.6, "CCSD(T)": 2201.1, "ZBL": 2217.9, "Kr–C": 2134.7, "Molière": 2635.4}, {"distance_Å": 0.6, "r²SCAN": 1164.6, "LDA": 1156.9, "PBE0": 1163.7, "ωB97M-V": 1164.8, "Hartree–Fock": 1170.5, "MP2": 1163.2, "CCSD(T)": 1164.5, "ZBL": 1249.0, "Kr–C": 1190.5, "Molière": 1551.7}, {"distance_Å": 0.7, "r²SCAN": 671.1, "LDA": 664.9, "PBE0": 670.5, "ωB97M-V": 671.2, "Hartree–Fock": 676.7, "MP2": 669.5, "CCSD(T)": 670.8, "ZBL": 741.2, "Kr–C": 699.7, "Molière": 943.3}, {"distance_Å": 0.8, "r²SCAN": 413.7, "LDA": 408.3, "PBE0": 413.3, "ωB97M-V": 413.8, "Hartree–Fock": 419.6, "MP2": 412.2, "CCSD(T)": 413.5, "ZBL": 457.3, "Kr–C": 427.6, "Molière": 586.2}, {"distance_Å": 0.9, "r²SCAN": 264.3, "LDA": 259.3, "PBE0": 264.0, "ωB97M-V": 264.3, "Hartree–Fock": 270.4, "MP2": 262.8, "CCSD(T)": 264.2, "ZBL": 290.8, "Kr–C": 269.0, "Molière": 370.2}, {"distance_Å": 1.0, "r²SCAN": 170.7, "LDA": 166.1, "PBE0": 170.4, "ωB97M-V": 170.7, "Hartree–Fock": 176.9, "MP2": 169.1, "CCSD(T)": 170.6, "ZBL": 189.7, "Kr–C": 172.9, "Molière": 236.8}, {"distance_Å": 1.1, "r²SCAN": 110.5, "LDA": 106.3, "PBE0": 110.3, "ωB97M-V": 110.5, "Hartree–Fock": 117.1, "MP2": 108.6, "CCSD(T)": 110.4, "ZBL": 126.4, "Kr–C": 113.0, "Molière": 153.0}, {"distance_Å": 1.2, "r²SCAN": 71.7, "LDA": 67.97, "PBE0": 71.51, "ωB97M-V": 71.44, "Hartree–Fock": 77.51, "MP2": 70.25, "CCSD(T)": 71.65, "ZBL": 85.83, "Kr–C": 74.82, "Molière": 99.69}, {"distance_Å": 1.3, "r²SCAN": 45.76, "LDA": 42.64, "PBE0": 45.63, "ωB97M-V": 45.68, "Hartree–Fock": 51.14, "MP2": 44.58, "CCSD(T)": 45.77, "ZBL": 59.32, "Kr–C": 50.03, "Molière": 65.41}, {"distance_Å": 1.4, "r²SCAN": 28.63, "LDA": 25.63, "PBE0": 28.45, "ωB97M-V": 28.37, "Hartree–Fock": 33.32, "MP2": 27.45, "CCSD(T)": 28.34, "ZBL": 41.65, "Kr–C": 33.72, "Molière": 43.17}, {"distance_Å": 1.5, "r²SCAN": 17.02, "LDA": 14.23, "PBE0": 16.86, "ωB97M-V": 16.72, "Hartree–Fock": 21.55, "MP2": 15.81, "CCSD(T)": 16.66, "ZBL": 29.68, "Kr–C": 22.87, "Molière": 28.64}, {"distance_Å": 1.6, "r²SCAN": 9.431, "LDA": 6.822, "PBE0": 9.3, "ωB97M-V": 9.117, "Hartree–Fock": 13.68, "MP2": 8.277, "CCSD(T)": 9.031, "ZBL": 21.43, "Kr–C": 15.6, "Molière": 19.08}, {"distance_Å": 1.8, "r²SCAN": 1.165, "LDA": -0.907, "PBE0": 1.261, "ωB97M-V": 1.114, "Hartree–Fock": 4.861, "MP2": 0.617, "CCSD(T)": 0.985, "ZBL": 11.57, "Kr–C": 7.35, "Molière": 8.568}, {"distance_Å": 2.0, "r²SCAN": -2.197, "LDA": -3.717, "PBE0": -2.055, "ωB97M-V": -1.94, "Hartree–Fock": 1.071, "MP2": -2.167, "CCSD(T)": -2.079, "ZBL": 6.499, "Kr–C": 3.51, "Molière": 3.896}, {"distance_Å": 2.2, "r²SCAN": -3.174, "LDA": -4.504, "PBE0": -3.008, "ωB97M-V": -2.871, "Hartree–Fock": -0.485, "MP2": -2.695, "CCSD(T)": -2.996, "ZBL": 3.765, "Kr–C": 1.694, "Molière": 1.789}], "closest_approach": {"about": "The turning point of a head-on collision with that energy in the centre-of-mass frame, by interpolating each method's energies.", "values": [{"energy_eV": 1, "distance_Å": {"r²SCAN": 1.807, "LDA": 1.729, "PBE0": 1.811, "ωB97M-V": 1.805, "Hartree–Fock": 2.006, "MP2": 1.783, "CCSD(T)": 1.799, "ZBL": 2.723, "Kr–C": 2.346, "Molière": 2.351}, "formulas'_errors_in_%_of_r²SCAN's_distance": {"ZBL": 50.7, "Kr–C": 29.9, "Molière": 30.1}, "of_the_methods_but_Hartree–Fock": {"spread_in_%_of_r²SCAN's_distance": 4.5, "against_ZBL": "all stop the atoms closer together"}}, {"energy_eV": 3, "distance_Å": {"r²SCAN": 1.737, "LDA": 1.676, "PBE0": 1.739, "ωB97M-V": 1.732, "Hartree–Fock": 1.878, "MP2": 1.714, "CCSD(T)": 1.729, "ZBL": 2.286, "Kr–C": 2.043, "Molière": 2.067}, "formulas'_errors_in_%_of_r²SCAN's_distance": {"ZBL": 31.6, "Kr–C": 17.6, "Molière": 19.0}, "of_the_methods_but_Hartree–Fock": {"spread_in_%_of_r²SCAN's_distance": 3.6, "against_ZBL": "all stop the atoms closer together"}}, {"energy_eV": 10, "distance_Å": {"r²SCAN": 1.591, "LDA": 1.551, "PBE0": 1.589, "ωB97M-V": 1.586, "Hartree–Fock": 1.665, "MP2": 1.573, "CCSD(T)": 1.585, "ZBL": 1.849, "Kr–C": 1.718, "Molière": 1.761}, "formulas'_errors_in_%_of_r²SCAN's_distance": {"ZBL": 16.3, "Kr–C": 8.0, "Molière": 10.7}, "of_the_methods_but_Hartree–Fock": {"spread_in_%_of_r²SCAN's_distance": 2.5, "against_ZBL": "all stop the atoms closer together"}}, {"energy_eV": 30, "distance_Å": {"r²SCAN": 1.39, "LDA": 1.37, "PBE0": 1.389, "ωB97M-V": 1.389, "Hartree–Fock": 1.424, "MP2": 1.382, "CCSD(T)": 1.389, "ZBL": 1.497, "Kr–C": 1.43, "Molière": 1.489}, "formulas'_errors_in_%_of_r²SCAN's_distance": {"ZBL": 7.6, "Kr–C": 2.8, "Molière": 7.1}, "of_the_methods_but_Hartree–Fock": {"spread_in_%_of_r²SCAN's_distance": 1.5, "against_ZBL": "all stop the atoms closer together"}}, {"energy_eV": 100, "distance_Å": {"r²SCAN": 1.123, "LDA": 1.114, "PBE0": 1.123, "ωB97M-V": 1.123, "Hartree–Fock": 1.138, "MP2": 1.119, "CCSD(T)": 1.123, "ZBL": 1.16, "Kr–C": 1.129, "Molière": 1.199}, "formulas'_errors_in_%_of_r²SCAN's_distance": {"ZBL": 3.3, "Kr–C": 0.6, "Molière": 6.8}, "of_the_methods_but_Hartree–Fock": {"spread_in_%_of_r²SCAN's_distance": 0.8, "against_ZBL": "all stop the atoms closer together"}}, {"energy_eV": 300, "distance_Å": {"r²SCAN": 0.871, "LDA": 0.867, "PBE0": 0.871, "ωB97M-V": 0.871, "Hartree–Fock": 0.876, "MP2": 0.87, "CCSD(T)": 0.871, "ZBL": 0.893, "Kr–C": 0.876, "Molière": 0.947}, "formulas'_errors_in_%_of_r²SCAN's_distance": {"ZBL": 2.5, "Kr–C": 0.5, "Molière": 8.7}, "of_the_methods_but_Hartree–Fock": {"spread_in_%_of_r²SCAN's_distance": 0.4, "against_ZBL": "all stop the atoms closer together"}}, {"energy_eV": 1000, "distance_Å": {"r²SCAN": 0.626, "LDA": 0.625, "PBE0": 0.626, "ωB97M-V": 0.626, "Hartree–Fock": 0.627, "MP2": 0.626, "CCSD(T)": 0.626, "ZBL": 0.642, "Kr–C": 0.632, "Molière": 0.688}, "formulas'_errors_in_%_of_r²SCAN's_distance": {"ZBL": 2.4, "Kr–C": 0.9, "Molière": 9.8}, "of_the_methods_but_Hartree–Fock": {"spread_in_%_of_r²SCAN's_distance": 0.2, "against_ZBL": "all stop the atoms closer together"}}, {"energy_eV": 3000, "distance_Å": {"r²SCAN": 0.4515, "LDA": 0.4508, "PBE0": 0.4514, "ωB97M-V": 0.4515, "Hartree–Fock": 0.452, "MP2": 0.4517, "CCSD(T)": 0.4517, "ZBL": 0.4517, "Kr–C": 0.4465, "Molière": 0.4767}, "formulas'_errors_in_%_of_r²SCAN's_distance": {"ZBL": 0.1, "Kr–C": -1.1, "Molière": 5.6}, "of_the_methods_but_Hartree–Fock": {"spread_in_%_of_r²SCAN's_distance": 0.2, "against_ZBL": "they disagree on the sign"}}]}, "momentum_transfer_cross_section": {"about": "The classical scattering integral of 1 − cos θ over the impact area, at that energy in the centre-of-mass frame, by our own quadrature. A calculated curve counts only where it's positive, so the pair's attraction is left out. The nuclear stopping is the energy that the moving atom loses to one at rest, integrated over the impact area, and so is that area times half its loss in a head-on collision. It's for the elements' mean masses, and leaves out electronic stopping.", "values": [{"energy_eV": 100, "area_Å²": {"r²SCAN": 4.6, "LDA": 4.52, "PBE0": 4.59, "ωB97M-V": 4.59, "Hartree–Fock": 4.73, "MP2": 4.57, "CCSD(T)": 4.6, "ZBL": 4.93, "Kr–C": 4.63, "Molière": 5.15}, "formulas'_errors_in_%_of_r²SCAN's_area": {"ZBL": 7.1, "Kr–C": 0.8, "Molière": 12.0}, "nuclear_stopping": {"Se on Mo": {"energy_in_the_laboratory_eV": 182, "eV_Å²": {"r²SCAN": 415.0, "ZBL": 445.0}}, "Mo on Se": {"energy_in_the_laboratory_eV": 222, "eV_Å²": {"r²SCAN": 505.0, "ZBL": 540.0}}}}, {"energy_eV": 300, "area_Å²": {"r²SCAN": 2.88, "LDA": 2.85, "PBE0": 2.88, "ωB97M-V": 2.88, "Hartree–Fock": 2.92, "MP2": 2.87, "CCSD(T)": 2.88, "ZBL": 2.99, "Kr–C": 2.87, "Molière": 3.31}, "formulas'_errors_in_%_of_r²SCAN's_area": {"ZBL": 3.9, "Kr–C": -0.2, "Molière": 15.1}, "nuclear_stopping": {"Se on Mo": {"energy_in_the_laboratory_eV": 547, "eV_Å²": {"r²SCAN": 780.0, "ZBL": 810.0}}, "Mo on Se": {"energy_in_the_laboratory_eV": 665, "eV_Å²": {"r²SCAN": 948.0, "ZBL": 985.0}}}}, {"energy_eV": 1000, "area_Å²": {"r²SCAN": 1.53, "LDA": 1.52, "PBE0": 1.53, "ωB97M-V": 1.53, "Hartree–Fock": 1.53, "MP2": 1.53, "CCSD(T)": 1.53, "ZBL": 1.6, "Kr–C": 1.55, "Molière": 1.84}, "formulas'_errors_in_%_of_r²SCAN's_area": {"ZBL": 4.9, "Kr–C": 1.6, "Molière": 20.5}, "nuclear_stopping": {"Se on Mo": {"energy_in_the_laboratory_eV": 1823, "eV_Å²": {"r²SCAN": 1380.0, "ZBL": 1450.0}}, "Mo on Se": {"energy_in_the_laboratory_eV": 2215, "eV_Å²": {"r²SCAN": 1680.0, "ZBL": 1760.0}}}}, {"energy_eV": 3000, "area_Å²": {"r²SCAN": 0.816, "LDA": 0.814, "PBE0": 0.815, "ωB97M-V": 0.816, "Hartree–Fock": 0.817, "MP2": 0.816, "CCSD(T)": 0.816, "ZBL": 0.83, "Kr–C": 0.809, "Molière": 0.947}, "formulas'_errors_in_%_of_r²SCAN's_area": {"ZBL": 1.8, "Kr–C": -0.8, "Molière": 16.0}, "nuclear_stopping": {"Se on Mo": {"energy_in_the_laboratory_eV": 5469, "eV_Å²": {"r²SCAN": 2210.0, "ZBL": 2250.0}}, "Mo on Se": {"energy_in_the_laboratory_eV": 6645, "eV_Å²": {"r²SCAN": 2680.0, "ZBL": 2730.0}}}}]}, "electronic_states": {"about": "In r²SCAN. The screening is the energy as a share of the bare nuclei's repulsion. The spin is the excess of electrons with one spin over those with the other, or 2S. Where S² is well over S(S + 1), the determinant mixes several spin states, and its spin needn't be the true ground state's. Other methods' spins are given where their lowest configuration's differs. A dipole is positive if the second atom's end is. The next configuration's energy is over the lowest's, and is given only where one that was run lies within 1 eV. It has to differ in its numbers of σ, π, δ or φ electrons, or of doubly filled orbitals.", "values": [{"distance_Å": 0.3, "screening": 0.131, "electrons": "30 σ, 32 π, 12 δ, 2 φ", "spin": 0, "S²": 1.0, "highest_filled_level_eV": -3.81, "dipole_D": -3.87, "spin_in_other_methods": {"LDA": 2, "PBE0": 2, "ωB97M-V": 2, "Hartree–Fock": 2}, "next_configuration_eV": 0.86, "starts_tried": 22}, {"distance_Å": 0.35, "screening": 0.102, "electrons": "28 σ, 36 π, 12 δ", "spin": 0, "S²": 0.0, "highest_filled_level_eV": -5.68, "dipole_D": 1.1, "starts_tried": 10}, {"distance_Å": 0.4, "screening": 0.0812, "electrons": "28 σ, 36 π, 12 δ", "spin": 0, "S²": 0.0, "highest_filled_level_eV": -5.6, "dipole_D": 0.66, "starts_tried": 12}, {"distance_Å": 0.45, "screening": 0.0663, "electrons": "29 σ, 35 π, 12 δ", "spin": 2, "S²": 2.01, "highest_filled_level_eV": -4.75, "dipole_D": -0.2, "next_configuration_eV": 0.35, "starts_tried": 14}, {"distance_Å": 0.5, "screening": 0.0535, "electrons": "31 σ, 33 π, 12 δ", "spin": 2, "S²": 2.0, "highest_filled_level_eV": -3.93, "dipole_D": -1.19, "next_configuration_eV": 0.6, "starts_tried": 14}, {"distance_Å": 0.6, "screening": 0.034, "electrons": "32 σ, 32 π, 12 δ", "spin": 0, "S²": 0.0, "highest_filled_level_eV": -3.88, "dipole_D": -2.82, "spin_in_other_methods": {"Hartree–Fock": 2}, "next_configuration_eV": 0.72, "starts_tried": 10}, {"distance_Å": 0.7, "screening": 0.0228, "electrons": "32 σ, 32 π, 12 δ", "spin": 0, "S²": 0.0, "highest_filled_level_eV": -3.84, "dipole_D": -3.01, "next_configuration_eV": 0.86, "starts_tried": 8}, {"distance_Å": 0.8, "screening": 0.0161, "electrons": "32 σ, 32 π, 12 δ", "spin": 0, "S²": 0.0, "highest_filled_level_eV": -3.79, "dipole_D": -3.27, "spin_in_other_methods": {"Hartree–Fock": 2}, "next_configuration_eV": 0.54, "starts_tried": 8}, {"distance_Å": 0.9, "screening": 0.0116, "electrons": "32 σ, 32 π, 12 δ", "spin": 0, "S²": 0.0, "highest_filled_level_eV": -3.77, "dipole_D": -3.2, "spin_in_other_methods": {"Hartree–Fock": 2}, "next_configuration_eV": 0.22, "starts_tried": 11}, {"distance_Å": 1.0, "screening": 0.0083, "electrons": "32 σ, 32 π, 12 δ", "spin": 0, "S²": 0.0, "highest_filled_level_eV": -3.77, "dipole_D": -2.41, "spin_in_other_methods": {"Hartree–Fock": 2}, "next_configuration_eV": 0.24, "starts_tried": 14}, {"distance_Å": 1.1, "screening": 0.00591, "electrons": "32 σ, 32 π, 12 δ", "spin": 0, "S²": 0.0, "highest_filled_level_eV": -3.6, "dipole_D": -0.97, "spin_in_other_methods": {"Hartree–Fock": 2}, "next_configuration_eV": 0.51, "starts_tried": 18}, {"distance_Å": 1.2, "screening": 0.00418, "electrons": "32 σ, 32 π, 12 δ", "spin": 0, "S²": 0.41, "highest_filled_level_eV": -3.36, "dipole_D": -0.95, "spin_in_other_methods": {"Hartree–Fock": 4}, "next_configuration_eV": 0.11, "starts_tried": 40}, {"distance_Å": 1.3, "screening": 0.00289, "electrons": "33 σ, 32 π, 11 δ", "spin": 2, "S²": 2.01, "highest_filled_level_eV": -3.78, "dipole_D": -0.85, "spin_in_other_methods": {"Hartree–Fock": 4}, "next_configuration_eV": 0.68, "starts_tried": 41}, {"distance_Å": 1.4, "screening": 0.00195, "electrons": "34 σ, 32 π, 10 δ", "spin": 0, "S²": 1.01, "highest_filled_level_eV": -4.26, "dipole_D": -0.58, "spin_in_other_methods": {"LDA": 2, "PBE0": 2, "ωB97M-V": 2, "Hartree–Fock": 4, "MP2": 2, "CCSD(T)": 2}, "next_configuration_eV": 0.01, "starts_tried": 40}, {"distance_Å": 1.5, "screening": 0.00124, "electrons": "34 σ, 32 π, 10 δ", "spin": 0, "S²": 1.01, "highest_filled_level_eV": -4.35, "dipole_D": 0.0, "spin_in_other_methods": {"LDA": 2, "PBE0": 2, "ωB97M-V": 2, "Hartree–Fock": 4, "MP2": 2, "CCSD(T)": 2}, "next_configuration_eV": 0.32, "starts_tried": 40}, {"distance_Å": 1.6, "screening": 0.000734, "electrons": "34 σ, 32 π, 10 δ", "spin": 0, "S²": 1.01, "highest_filled_level_eV": -4.38, "dipole_D": 0.44, "spin_in_other_methods": {"LDA": 2, "PBE0": 2, "ωB97M-V": 2, "Hartree–Fock": 4, "MP2": 2, "CCSD(T)": 2}, "next_configuration_eV": 0.17, "starts_tried": 39}, {"distance_Å": 1.8, "screening": 0.000102, "electrons": "33 σ, 33 π, 10 δ", "spin": 4, "S²": 6.03, "highest_filled_level_eV": -3.73, "dipole_D": 1.88, "spin_in_other_methods": {"LDA": 2, "ωB97M-V": 2, "MP2": 2, "CCSD(T)": 2}, "next_configuration_eV": 0.32, "starts_tried": 40}, {"distance_Å": 2.0, "screening": -0.000214, "electrons": "33 σ, 33 π, 10 δ", "spin": 4, "S²": 6.07, "highest_filled_level_eV": -4.1, "dipole_D": 2.84, "next_configuration_eV": 0.75, "starts_tried": 33}, {"distance_Å": 2.2, "screening": -0.00034, "electrons": "33 σ, 33 π, 10 δ", "spin": 4, "S²": 6.18, "highest_filled_level_eV": -4.42, "dipole_D": 3.7, "starts_tried": 30}]}, "convergence_with_the_basis": [{"distance_Å": 0.45, "r²SCAN_eV": {"double_zeta": 3053.2, "triple_zeta": 3028.8, "quadruple_zeta": 3025.0}, "triple_over_quadruple_in_%": 0.1}, {"distance_Å": 0.9, "r²SCAN_eV": {"double_zeta": 265.5, "triple_zeta": 264.3, "quadruple_zeta": 263.0}, "triple_over_quadruple_in_%": 0.5}, {"distance_Å": 1.4, "r²SCAN_eV": {"double_zeta": 28.92, "triple_zeta": 28.63, "quadruple_zeta": 28.5}, "triple_over_quadruple_in_%": 0.5}, {"distance_Å": 1.8, "r²SCAN_eV": {"double_zeta": 1.204, "triple_zeta": 1.165, "quadruple_zeta": 1.148}, "triple_over_quadruple_in_%": 1.5}], "against_VASP": {"about": "How close VASP's PAW files can come. These are other runs than those above: r²SCAN without spin and with Fermi smearing of 0.3 eV, for the pair and its atoms, so that both codes treat spin and occupations alike. The values are free energies. VASP had its PBE-made files, a cubic box of 11 Å and the stated cutoff. Its error is against PySCF with all electrons, and includes those of its frozen cores, its overlapping spheres, its cutoff and its box, and that of PySCF's basis. The box's reached 3.5% in tests with Cs, at 3 eV. VASP's error is given as a percentage only where the all-electron repulsion is over 3 eV. A null is a run that didn't converge or finish, as VASP's may not where its spheres overlap far.", "values": [{"distance_Å": 1.0, "all_electrons_eV": 166.5, "VASP_eV": {"Se and Mo at 400 eV": 81.74, "Se and Mo_pv at 400 eV": 112.6, "Se_sv_GW and Mo_sv_GW at 900 eV": 187.7}, "error_in_%": {"Se and Mo at 400 eV": -50.9, "Se and Mo_pv at 400 eV": -32.4, "Se_sv_GW and Mo_sv_GW at 900 eV": 12.7}}, {"distance_Å": 1.1, "all_electrons_eV": 106.3, "VASP_eV": {"Se and Mo at 400 eV": 59.48, "Se and Mo_pv at 400 eV": 76.48, "Se_sv_GW and Mo_sv_GW at 900 eV": 113.0}, "error_in_%": {"Se and Mo at 400 eV": -44.1, "Se and Mo_pv at 400 eV": -28.1, "Se_sv_GW and Mo_sv_GW at 900 eV": 6.3}}, {"distance_Å": 1.2, "all_electrons_eV": 67.38, "VASP_eV": {"Se and Mo at 400 eV": 43.27, "Se and Mo_pv at 400 eV": 52.15, "Se_sv_GW and Mo_sv_GW at 900 eV": 69.42}, "error_in_%": {"Se and Mo at 400 eV": -35.8, "Se and Mo_pv at 400 eV": -22.6, "Se_sv_GW and Mo_sv_GW at 900 eV": 3.0}}, {"distance_Å": 1.3, "all_electrons_eV": 41.72, "VASP_eV": {"Se and Mo at 400 eV": 30.93, "Se and Mo_pv at 400 eV": 35.35, "Se_sv_GW and Mo_sv_GW at 900 eV": 42.45}, "error_in_%": {"Se and Mo at 400 eV": -25.9, "Se and Mo_pv at 400 eV": -15.3, "Se_sv_GW and Mo_sv_GW at 900 eV": 1.7}}, {"distance_Å": 1.4, "all_electrons_eV": 24.59, "VASP_eV": {"Se and Mo at 400 eV": 20.67, "Se and Mo_pv at 400 eV": 22.75, "Se_sv_GW and Mo_sv_GW at 900 eV": 24.82}, "error_in_%": {"Se and Mo at 400 eV": -15.9, "Se and Mo_pv at 400 eV": -7.5, "Se_sv_GW and Mo_sv_GW at 900 eV": 1.0}}, {"distance_Å": 1.5, "all_electrons_eV": 13.2, "VASP_eV": {"Se and Mo at 400 eV": 12.17, "Se and Mo_pv at 400 eV": 12.96, "Se_sv_GW and Mo_sv_GW at 900 eV": 13.25}, "error_in_%": {"Se and Mo at 400 eV": -7.9, "Se and Mo_pv at 400 eV": -1.8, "Se_sv_GW and Mo_sv_GW at 900 eV": 0.3}}, {"distance_Å": 1.6, "all_electrons_eV": 5.706, "VASP_eV": {"Se and Mo at 400 eV": 5.621, "Se and Mo_pv at 400 eV": 5.803, "Se_sv_GW and Mo_sv_GW at 900 eV": 5.693}, "error_in_%": {"Se and Mo at 400 eV": -1.5, "Se and Mo_pv at 400 eV": 1.7, "Se_sv_GW and Mo_sv_GW at 900 eV": -0.2}}, {"distance_Å": 1.8, "all_electrons_eV": -2.259, "VASP_eV": {"Se and Mo at 400 eV": -2.139, "Se and Mo_pv at 400 eV": -2.244, "Se_sv_GW and Mo_sv_GW at 900 eV": -2.276}}, {"distance_Å": 2.0, "all_electrons_eV": -5.182, "VASP_eV": {"Se and Mo at 400 eV": -5.142, "Se and Mo_pv at 400 eV": -5.214, "Se_sv_GW and Mo_sv_GW at 900 eV": -5.197}}, {"distance_Å": 2.2, "all_electrons_eV": -5.799, "VASP_eV": {"Se and Mo at 400 eV": -5.783, "Se and Mo_pv at 400 eV": -5.823, "Se_sv_GW and Mo_sv_GW at 900 eV": -5.813}}]}, "notes_on_the_results": {"doubts": ["At 1.2 Å a coupled-cluster amplitude is over 0.25, so one determinant describes the pair poorly, and MP2 and CCSD(T) are less sure there."]}, "run_times": ["a free atom's levels in PySCF, in r²SCAN and then Hartree–Fock, to choose its frozen core, 2 runs (1 atoms): 7 to 10 s each on 16 vCPUs (AMD EPYC).", "all-electron runs of a free atom in PySCF: a search of its configurations in r²SCAN, and then LDA, PBE0, ωB97M-V, Hartree–Fock, MP2 and CCSD(T), 2 runs (1 atoms): 25 to 209 s each on 16 vCPUs (AMD EPYC).", "all-electron runs of the pair at each distance in PySCF: a search of its configurations in r²SCAN, and then LDA, PBE0, ωB97M-V, Hartree–Fock, MP2 and CCSD(T) (2 atoms): 3,524 s on 32 vCPUs (AMD EPYC).", "a search of the pair's configurations, in all-electron Hartree–Fock in PySCF (2 atoms): 2,011 s on 16 vCPUs (AMD EPYC).", "all-electron runs of a free atom in PySCF, from each high-spin filling of its s and d orbitals: r²SCAN, LDA, PBE0, ωB97M-V, Hartree–Fock, MP2 and CCSD(T) (1 atoms): 227 s on 16 vCPUs (AMD EPYC).", "all-electron r²SCAN single points without spin in PySCF, of the pair and its atoms (2 atoms): 145 s on 16 vCPUs (Intel Xeon)."]}